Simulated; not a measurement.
{"capacitor": "A film of polar (Pca2₁) Hf₀.₅Zr₀.₅O₂ (001), 8 cation planes thick, at the polar bulk's lattice, between Si-ended CoSi₂(001) electrodes, with 1 O removed for each outermost cation at the top face", "model": "It's a periodic stack at 0 K, which starts as one domain with abrupt, coherent interfaces, though the search may move their outermost anions. One slab of the electrode joins the film's top to the next image's bottom, which shorts the capacitor. The cell's area is 26.4 Å², each plane has 2 of the film's cations, and the electrodes are strained onto it. The alloy is one ordered arrangement, with the same composition in every layer, so its gap can differ from a random alloy's. Unless a change is named, the film starts stoichiometric, with each face ending in half of a plane of O, one for each outermost cation. Polarisation is counted from the cubic fluorite's, with every O kept between its two planes of cations.", "method": "Plane-wave PAW DFT in VASP 6.6.1 at 520 eV, with 6 irreducible k-points, Gaussian smearing of 0.15 eV and no spin. For each face the learned potential PET-MAD proposed structures, from a basin-hopping search of the registry and the outermost atoms' places, at one orientation of the electrode. Where it found several low ones, they were ranked by three DFT steps each, in a film of 6 cation planes whose middle was held as in the bulk. The whole stack's atoms and its third cell vector were then relaxed in r²SCAN+rVV10, with PET-MAD proposing the steps. Every other method is a single point on that structure. A barrier is the distance from the Fermi level to the film's band edge, extrapolated to its outermost cations along the straight line of the electrostatic potential at its middle's atoms, whose slope is the field. In a polar (001) fluorite that line is fitted with a tail from each face, which falls to 31% a plane, so its field is the one that the middle would have without the faces' distortions. r²SCAN+rVV10's edges are those of a crystal that repeats the film's middle, on a Γ-centred mesh and without spin–orbit coupling. Each other method's edges are those, moved by its difference from r²SCAN+rVV10 in the bulk. r²SCAN+rVV10, PBEsol, LDA and RPBE, whose gaps are too small, are each self-consistent in the whole stack, as is TASK, whose gap is wider. The values with HSE06's edges keep r²SCAN+rVV10's potential and Fermi level in the stack. The polarisation is the Berry phase of the crystal that repeats the middle, and the displacement field adds the electrons' response to the film's field, by PBEsol's optical permittivity. A layer's offset is null where it lacks a fifth or more of the bulk's anions. A contact is a pair within 1.2 times the sum of its covalent radii, and isn't a bond where anions lie between two metals.", "known_errors": "These ideal interfaces miss our marks against measured ones, which are rough, oxidised and full of defects. Our 52 barriers with HSE06's edges are a mean of 0.6 eV (28%) off, counting three that we couldn't calculate as wholly wrong, and their changes between electrodes 0.47 eV (94%), with 71% of signs right. In GaN the Fermi level always came out too near the valence band, by up to 1.2 eV. In our own tests, HSE06 in the whole stack differed from its edges alone by a mean of 0.15 eV, and by up to 0.7 (25%). An electrode twice as thick moved two stacks' barriers by up to 0.07 eV (3%), and Quantum ESPRESSO matched VASP's PBEsol barriers to a mean of 0.01 eV (under 1%). The barriers' changes on switching also miss our mark. Eight are a mean of 0.7 eV (130%) from measured ones, which is worse than guessing no change. SrRuO₃'s screening length on BaTiO₃ is 2.1 and 3.4 times two measured ones. An electrode twice as thick moved two stacks' changes by 0.05 eV (14 and 10%). The four built-in voltages that we checked against measurements were a mean of 1.3 V (about 190%) off, and two had the wrong sign. These energies have no measured values to be checked against. Faces of nearly the same energy can have very different barriers, and the search can miss a lower one. Between HfO₂, Hf₀.₅Zr₀.₅O₂ and ZrO₂ on one electrode, beyond the usual shift between those films, 30% of the barriers differed by over 0.25 eV (14% of their mean), and the worst by 2.5 eV, which can reverse the change on switching. So such a difference may come from the face that was found, and not from the film or electrode.", "numerical_checks": {"polarised_upwards": "The relaxation took 6 DFT points, and left a largest force of 0.030 eV/Å. With the faces' tails fitted, r²SCAN+rVV10's voltage across the film, as the top's barrier less the bottom's, is -0.87 V, where a plain line gives -0.91. A single point with spin ended with no moment over 0.05 µB. A finer k-mesh moves PBEsol's barriers by up to 0.018 eV (0.5% of its gap), and the voltage across the film from -0.674 to -0.642 V (by 5%).", "polarised_downwards": "The relaxation took 5 DFT points, and left a largest force of 0.027 eV/Å. With the faces' tails fitted, r²SCAN+rVV10's voltage across the film, as the top's barrier less the bottom's, is -0.10 V, where a plain line gives 0.00. A single point with spin ended with no moment over 0.05 µB. A finer k-mesh moves PBEsol's barriers by up to 0.007 eV (0.2% of its gap), and the voltage across the film from -0.123 to -0.137 V (by 11%)."}, "doubts": ["The electrode is strained by up to 5.1%.", "Some of these results are doubtful; see the notes after them."], "the_film's_bulk": {"lattice": "stress-free", "atoms_in_its_cell": 12, "that_cell's_r²SCAN+rVV10_edges_A": [5.245, 5.035, 5.057], "angles_deg": [90.0, 90.0, 90.0], "gaps_eV": {"r²SCAN+rVV10": 4.59, "PBEsol": 4.03, "LDA": 3.97, "RPBE": 4.14, "TASK": 5.33, "HSE06": 5.75}, "the_polar_phase's_r²SCAN+rVV10_polarisation_across_the_film_uC_per_cm2": 54.7, "its_PBEsol_optical_permittivity": 5.22}, "the_electrodes": {"crystal": "fluorite-type CoSi₂", "face": "Si-ended CoSi₂(001)", "r²SCAN+rVV10_bulk_a_b_c_A": [5.307, 5.307, 5.307], "principal_strains_to_fit_the_film_percent": [-1.2, -5.1], "atomic_planes": 7, "atoms_in_its_first_plane": {"Si": 4}}, "on_switching": {"about": "Each polarity has its own lowest interfaces, so these include any change in their bonding or registry, which a real electrode may not follow. The effective screening length is ε₀ times the barrier's change over the displacement field's, and is negative where that bonding outweighs the imperfect screening.", "the_bottom_electrode": {"electron_barrier_with_the_polarisation_pointing_away_less_towards_it_eV": {"r²SCAN+rVV10": -0.31, "PBEsol": -0.32, "LDA": -0.31, "RPBE": -0.31, "TASK": -0.37, "the_methods_agree_in_sign": "yes", "PBEsol_on_a_finer_k-mesh": -0.34}, "r²SCAN+rVV10_effective_screening_length_A": -0.028}, "the_top_electrode": {"electron_barrier_with_the_polarisation_pointing_away_less_towards_it_eV": {"r²SCAN+rVV10": 1.08, "PBEsol": 0.87, "LDA": 0.82, "RPBE": 0.94, "TASK": 1.41, "the_methods_agree_in_sign": "yes", "PBEsol_on_a_finer_k-mesh": 0.84}, "r²SCAN+rVV10_effective_screening_length_A": 0.097}, "built-in_voltage_as_the_top's_electron_barrier_less_the_bottom's_interpolated_to_no_displacement_field_V": {"r²SCAN+rVV10": -0.54, "PBEsol": -0.44, "LDA": -0.41, "RPBE": -0.47, "TASK": -0.71, "the_methods_agree_in_sign": "yes"}, "mean_of_the_two_electron_barriers_upwards_less_downwards_eV": {"r²SCAN+rVV10": -0.7, "PBEsol": -0.59, "LDA": -0.56, "RPBE": -0.62, "TASK": -0.89, "the_methods_agree_in_sign": "yes"}, "energy_polarised_upwards_less_downwards_J_per_m2": {"r²SCAN+rVV10": 0.93, "PBEsol": 0.86, "LDA": 0.87, "RPBE": 0.76, "the_methods_agree_in_sign": "yes", "PBEsol_on_a_finer_k-mesh": 0.85}, "r²SCAN+rVV10_voltage_on_the_top_electrode_that_would_make_both_equally_stable_to_first_order_V": -0.94}, "what_the_change_does": {"about": "These are against the same capacitor with no change. The changed face was searched afresh, so they include any change in its reconstruction or registry, which can outweigh a small change's own effect. The O goes to O₂ at 0 K, with no zero-point energy or correction of the molecule's binding.", "without_the_change": "It stays polar, with 101% of the bulk's polarisation across its middle.", "polarised_upwards": {"outcome": "It stays polar, with 82% of the bulk's polarisation across its middle.", "shift_of_the_top's_electron_barrier_eV": {"r²SCAN+rVV10": -1.09, "PBEsol": -0.89, "LDA": -0.85, "RPBE": -0.96, "TASK": -1.45, "the_methods_agree_in_sign": "yes"}, "energy_of_the_change_eV_for_each_atom_removed": {"r²SCAN+rVV10": 4.78, "PBEsol": 4.42, "LDA": 4.9, "RPBE": 3.86, "the_methods_agree_in_sign": "yes", "PBEsol_on_a_finer_k-mesh": 4.42}}, "polarised_downwards": {"outcome": "It stays polar, with 101% of the bulk's polarisation across its middle.", "shift_of_the_top's_electron_barrier_eV": {"the_methods_agree_in_sign": "too close to tell"}, "energy_of_the_change_eV_for_each_atom_removed": {"r²SCAN+rVV10": 4.01, "PBEsol": 3.71, "LDA": 4.18, "RPBE": 3.23, "the_methods_agree_in_sign": "yes", "PBEsol_on_a_finer_k-mesh": 3.72}}}, "polarised_upwards": {"outcome": "It stays polar, with 82% of the bulk's polarisation across its middle.", "between_the_outermost_cation_planes_A": 17.6, "barriers_at_the_bottom_and_top_eV": {"HSE06's edges on r²SCAN+rVV10's line-up": {"for_electrons": [1.7, 0.84], "for_holes": [4.01, 4.88]}, "r²SCAN+rVV10": {"for_electrons": [1.28, 0.42], "for_holes": [3.28, 4.14]}, "PBEsol": {"for_electrons": [1.06, 0.39], "for_holes": [2.93, 3.6]}, "LDA": {"for_electrons": [0.99, 0.36], "for_holes": [2.95, 3.58]}, "RPBE": {"for_electrons": [1.14, 0.39], "for_holes": [2.97, 3.72]}, "TASK": {"for_electrons": [1.6, 0.43], "for_holes": [3.7, 4.86]}, "PBEsol_on_a_finer_k-mesh": {"for_electrons": [1.05, 0.41], "for_holes": [2.94, 3.58]}}, "upward_field_in_the_film_MV_per_cm": {"r²SCAN+rVV10": -4.9, "PBEsol": -3.8, "LDA": -3.6, "RPBE": -4.2, "TASK": -6.6}, "r²SCAN+rVV10_in_the_middle": {"upward_polarisation_of_its_structure_at_no_field_uC_per_cm2": 44.8, "upward_displacement_field_uC_per_cm2": 42.5, "strain_across_the_film_percent": 0.4}, "r²SCAN+rVV10_cation_planes_from_the_bottom": {"height_A": [0.0, 2.52, 5.06, 7.6, 10.14, 12.68, 15.24, 17.6], "cations'_offset_above_their_layer's_anions_A": [null, 0.24, 0.25, 0.24, 0.24, 0.24, 0.22, null], "that_offset_in_the_bulk_A": [0.29, 0.29, 0.29, 0.29, 0.29, 0.29, 0.29, 0.29], "states_at_the_Fermi_level_per_eV_and_cation": [0.055, 0.0073, 0.00032, 9.1e-05, 0.00067, 0.0067, 0.12, 0.38], "nearest_phase_of_each_pair_of_neighbouring_layers": ["polar upwards", "polar upwards", "polar upwards", "polar upwards", "polar upwards", "polar upwards", "polar upwards, but distorted"], "cations'_mean_Bader_charge_e": [2.57, 2.67, 2.67, 2.67, 2.67, 2.67, 2.64, 2.02]}, "r²SCAN+rVV10_interfaces": {"bottom": {"outermost_cations_to_the_electrode's_first_plane_A": 2.81, "that_plane's_buckling_A": 0.13, "outermost_non-metals'_heights_beyond_those_cations_A": {"O": [1.18, 1.19]}, "contacts_from_the_film_to_the_electrode": [{"pair": "O–Si", "per_nm2": 7.6, "shortest_and_mean_A": [1.68, 1.68]}, {"pair": "Zr–Si", "per_nm2": 11.4, "shortest_and_mean_A": [3.11, 3.28]}, {"pair": "Hf–Si", "per_nm2": 11.4, "shortest_and_mean_A": [3.17, 3.3]}], "Bader_charge_of_the_electrode's_nearer_half_e_per_nm2": 3.91, "outermost_non-metals'_mean_Bader_charges_e": {"O": -1.5}, "search": "Of 192 structures relaxed on PET-MAD, no other was distinct and low enough to try in DFT."}, "top": {"outermost_cations_to_the_electrode's_first_plane_A": 2.16, "that_plane's_buckling_A": 0.02, "contacts_from_the_film_to_the_electrode": [{"pair": "Zr–Si", "per_nm2": 15.1, "shortest_and_mean_A": [2.78, 2.81]}, {"pair": "Hf–Si", "per_nm2": 15.1, "shortest_and_mean_A": [2.8, 2.84]}], "the_film_is_reconstructed_here": "Its atoms under the outermost cations lie up to 0.6 Å from the bulk's sites.", "Bader_charge_of_the_electrode's_nearer_half_e_per_nm2": -6.27, "search": "PET-MAD relaxed 192 structures, and DFT tried 2. In J/m² over the chosen one they had 0.00, 0.16 in r²SCAN+rVV10, roughly, and 0.00, 0.56 on PET-MAD."}}, "r²SCAN+rVV10_structure": {"formula": "O30Zr8Hf8Si16Co6", "cell_A": [[0.002, 5.035, 0.0], [-5.245, 0.0, 0.0], [-0.358, 2.474, 30.832]], "atoms_x_y_z_A": "Si -3.81 3.85 -5.56; Si -1.19 3.84 -5.55; Si -1.18 1.32 -5.51; Si -3.80 1.33 -5.51; Co -5.12 2.61 -4.09; Co -2.50 0.04 -4.09; Si -1.29 3.74 -2.87; Si -3.92 3.95 -2.86; Si -3.65 1.44 -2.76; Si -1.02 1.20 -2.74; O -1.40 3.73 -1.19; O -4.02 3.95 -1.18; Zr -2.77 2.63 -0.02; Hf -0.15 4.95 0.02; O -1.87 0.94 0.73; O -4.50 1.60 0.75; O -3.84 3.98 1.28; O -1.19 3.60 1.29; Zr -2.44 4.98 2.52; Hf -5.06 2.62 2.52; O -3.32 1.63 3.28; O -0.69 0.96 3.30; O -4.03 3.98 3.81; O -1.39 3.62 3.81; Hf -0.15 4.97 5.06; Zr -2.77 2.62 5.07; O -1.90 0.93 5.81; O -4.52 1.60 5.84; O -3.83 3.98 6.35; O -1.18 3.61 6.35; Zr -2.44 4.98 7.60; Hf -5.06 2.63 7.60; O -3.32 1.63 8.35; O -0.69 0.97 8.38; O -1.39 3.62 8.88; O -4.03 3.99 8.89; Hf -0.15 4.97 10.13; Zr -2.77 2.62 10.14; O -1.89 0.94 10.89; O -4.52 1.59 10.93; O -3.82 3.97 11.42; O -1.17 3.62 11.42; Zr -2.44 4.98 12.67; Hf -5.05 2.64 12.68; O -3.34 1.62 13.46; O -0.72 0.99 13.50; O -1.36 3.61 13.94; O -4.00 4.02 13.96; Hf -0.20 4.95 15.23; Zr -2.82 2.64 15.24; O -4.17 1.27 16.17; O -1.51 1.29 16.21; O -1.49 3.83 16.42; O -4.15 3.76 16.44; Hf -0.22 2.49 17.57; Zr -2.84 0.06 17.63; Si -1.53 1.29 19.75; Si -4.16 1.29 19.75; Si -4.17 3.81 19.77; Si -1.53 3.80 19.77; Co -2.85 2.54 21.17; Co -0.23 0.04 21.17; Si -1.54 3.80 22.55; Si -4.16 1.29 22.56; Si -4.16 3.80 22.57; Si -1.54 1.28 22.58; Co -2.85 0.01 23.95; Co -0.23 2.56 23.95"}}, "polarised_downwards": {"outcome": "It stays polar, with 101% of the bulk's polarisation across its middle.", "between_the_outermost_cation_planes_A": 17.68, "barriers_at_the_bottom_and_top_eV": {"HSE06's edges on r²SCAN+rVV10's line-up": {"for_electrons": [2.02, 1.92], "for_holes": [3.75, 3.85]}, "r²SCAN+rVV10": {"for_electrons": [1.6, 1.49], "for_holes": [3.01, 3.11]}, "PBEsol": {"for_electrons": [1.38, 1.26], "for_holes": [2.66, 2.78]}, "LDA": {"for_electrons": [1.3, 1.18], "for_holes": [2.68, 2.81]}, "RPBE": {"for_electrons": [1.44, 1.33], "for_holes": [2.71, 2.82]}, "TASK": {"for_electrons": [1.97, 1.85], "for_holes": [3.37, 3.49]}, "PBEsol_on_a_finer_k-mesh": {"for_electrons": [1.39, 1.25], "for_holes": [2.65, 2.79]}}, "upward_field_in_the_film_MV_per_cm": {"r²SCAN+rVV10": -0.6, "PBEsol": -0.7, "LDA": -0.7, "RPBE": -0.7, "TASK": -0.7}, "r²SCAN+rVV10_in_the_middle": {"upward_polarisation_of_its_structure_at_no_field_uC_per_cm2": -55.4, "upward_displacement_field_uC_per_cm2": -55.7, "strain_across_the_film_percent": -0.1}, "r²SCAN+rVV10_cation_planes_from_the_bottom": {"height_A": [0.0, 2.56, 5.07, 7.6, 10.13, 12.66, 15.19, 17.68], "cations'_offset_above_their_layer's_anions_A": [null, -0.29, -0.3, -0.29, -0.29, -0.29, -0.28, null], "that_offset_in_the_bulk_A": [-0.29, -0.29, -0.29, -0.29, -0.29, -0.29, -0.29, -0.29], "states_at_the_Fermi_level_per_eV_and_cation": [0.14, 0.004, 0.00035, 3.1e-05, 2.5e-05, 0.00044, 0.0095, 0.091], "cations'_mean_Bader_charge_e": [2.3, 2.66, 2.67, 2.67, 2.67, 2.67, 2.66, 2.26]}, "r²SCAN+rVV10_interfaces": {"bottom": {"outermost_cations_to_the_electrode's_first_plane_A": 2.31, "that_plane's_buckling_A": 0.07, "outermost_non-metals'_heights_beyond_those_cations_A": {"O": [0.61, 0.61]}, "contacts_from_the_film_to_the_electrode": [{"pair": "O–Si", "per_nm2": 7.6, "shortest_and_mean_A": [1.73, 1.73]}, {"pair": "Hf–Si", "per_nm2": 15.1, "shortest_and_mean_A": [2.82, 2.96]}, {"pair": "Zr–Si", "per_nm2": 15.1, "shortest_and_mean_A": [2.82, 2.93]}], "Bader_charge_of_the_electrode's_nearer_half_e_per_nm2": 1.62, "outermost_non-metals'_mean_Bader_charges_e": {"O": -1.49}, "search": "PET-MAD relaxed 192 structures, and DFT tried 3. In J/m² over the chosen one they had 0.00, 0.24, 0.01 in r²SCAN+rVV10, roughly, and 0.00, 0.15, 0.22 on PET-MAD."}, "top": {"outermost_cations_to_the_electrode's_first_plane_A": 2.32, "that_plane's_buckling_A": 0.09, "contacts_from_the_film_to_the_electrode": [{"pair": "Hf–Si", "per_nm2": 15.1, "shortest_and_mean_A": [2.88, 2.94]}, {"pair": "Zr–Si", "per_nm2": 15.1, "shortest_and_mean_A": [2.9, 2.94]}], "Bader_charge_of_the_electrode's_nearer_half_e_per_nm2": -4.83, "search": "Of 192 structures relaxed on PET-MAD, no other was distinct and low enough to try in DFT."}}, "r²SCAN+rVV10_structure": {"formula": "Zr8Hf8O30Si16Co6", "cell_A": [[0.002, 5.035, 0.0], [-5.245, 0.0, 0.0], [0.346, 2.532, 30.557]], "atoms_x_y_z_A": "Co -0.26 2.48 -6.40; Co -2.89 5.03 -6.40; Si -4.20 3.76 -5.06; Si -1.57 3.76 -5.05; Si -1.58 1.24 -5.02; Si -4.20 1.24 -5.01; Co -0.26 5.00 -3.59; Co -2.88 2.53 -3.59; Si -4.19 3.79 -2.34; Si -1.60 3.78 -2.34; Si -1.55 1.25 -2.28; Si -4.20 1.26 -2.27; O -4.24 3.81 -0.61; O -1.61 3.69 -0.61; Zr -2.86 0.19 -0.01; Hf -0.24 2.30 0.01; O -1.36 1.03 1.24; O -4.01 1.47 1.24; O -0.68 3.38 1.91; O -3.31 4.17 1.95; Zr -2.46 2.45 2.56; Hf -5.08 0.06 2.57; O -1.24 1.03 3.80; O -3.89 1.46 3.80; O -4.59 4.14 4.41; O -1.96 3.37 4.44; Zr -2.81 0.08 5.07; Hf -0.19 2.41 5.08; O -1.39 1.05 6.34; O -4.03 1.46 6.34; O -0.69 3.41 6.92; O -3.31 4.15 6.94; Zr -2.46 2.43 7.60; Hf -5.08 0.08 7.60; O -1.23 1.04 8.87; O -3.87 1.45 8.87; O -4.57 4.12 9.43; O -1.94 3.38 9.46; Zr -2.80 0.07 10.12; Hf -0.18 2.41 10.13; O -1.40 1.05 11.41; O -4.04 1.45 11.41; O -0.70 3.42 11.95; O -3.33 4.14 11.97; Zr -2.47 2.43 12.65; Hf -5.09 0.08 12.66; O -1.21 1.04 13.95; O -3.86 1.43 13.95; O -4.56 4.09 14.45; O -1.93 3.40 14.48; Zr -2.79 0.07 15.19; Hf -0.17 2.41 15.19; O -1.41 1.02 16.54; O -4.06 1.48 16.54; O -0.77 3.44 16.90; O -3.41 4.13 16.93; Zr -2.48 2.50 17.68; Hf -5.11 0.03 17.68; Si -3.83 1.26 19.95; Si -1.21 1.25 19.97; Si -1.24 3.77 20.01; Si -3.87 3.77 20.04; Co -2.54 0.01 21.40; Co -5.17 2.49 21.40; Si -3.85 3.77 22.77; Si -1.23 3.77 22.78; Si -1.23 1.25 22.79; Si -3.85 1.25 22.80"}}, "notes_on_the_results": {"doubts": ["With the film polarised upwards, the top face's electron barrier hardly rises from PBEsol to r²SCAN+rVV10, though the gap does, so electrons in the film probably pin it, and its value with HSE06's edges may be too high."]}, "run_times": ["r²SCAN+rVV10 relaxation of the film's bulk crystal in VASP (12 atoms): 974 s on 32 vCPUs (AMD EPYC).", "r²SCAN+rVV10, PBEsol, LDA, RPBE, TASK band edges of the film's bulk crystal in VASP (12 atoms): 110 s on 32 vCPUs (AMD EPYC).", "HSE06 band edges of the film's bulk crystal in VASP (12 atoms): 2,856 s on 32 vCPUs (AMD EPYC).", "r²SCAN+rVV10 Berry phases and PBEsol optical permittivity of the film's bulk crystal in VASP (12 atoms): 1,084 s on 32 vCPUs (AMD EPYC).", "r²SCAN+rVV10 relaxation of an electrode's bulk crystal in VASP (12 atoms): 708 s on 16 vCPUs (AMD EPYC).", "r²SCAN+rVV10 relaxation and single points of a molecule in VASP (2 atoms): 313 s on 16 vCPUs (AMD EPYC).", "search for an interface's structure with the learned potential PET-MAD, 4 runs (44 to 46 atoms): 201 to 328 s each on 32 vCPUs (AMD EPYC, Intel Xeon).", "first relaxation of a capacitor with the learned potential PET-MAD, 8 runs (56 to 70 atoms): 15 to 22 s each on 8 vCPUs (AMD EPYC, Intel Xeon).", "r²SCAN+rVV10 relaxation of a capacitor in VASP, with steps from PET-MAD, 8 runs (56 to 70 atoms): 584 to 1,624 s each on 32 vCPUs (AMD EPYC, Intel Xeon).", "r²SCAN+rVV10 single point of a capacitor in VASP, with Bader charges by critic2, 3 runs (68 to 70 atoms): 313 to 522 s each on 32 vCPUs (AMD EPYC).", "PBEsol, LDA, RPBE single points of a capacitor in VASP, 3 runs (68 to 70 atoms): 419 to 490 s each on 32 vCPUs (AMD EPYC).", "PBEsol single point of a capacitor in VASP, 3 runs (68 to 70 atoms): 246 to 334 s each on 32 vCPUs (AMD EPYC).", "r²SCAN+rVV10 single point of a capacitor with spin in VASP, 3 runs (68 to 70 atoms): 824 to 1,176 s each on 32 vCPUs (AMD EPYC, Intel Xeon).", "TASK single point of a capacitor in VASP, 3 runs (68 to 70 atoms): 278 to 459 s each on 32 vCPUs (AMD EPYC, Intel Xeon).", "r²SCAN+rVV10 band edges and Berry phase of a crystal that repeats the film's middle in VASP, 3 runs (12 atoms): 71 to 90 s each on 32 vCPUs (AMD EPYC, Intel Xeon)."]}